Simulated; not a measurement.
{"formula": "Co14IrPt", "space_group": "P4/mmm", "property": "orbital make-up of the electronic states", "method": {"name": "r²SCAN, with Löwdin's projections of the states", "program": "our DFT code", "known_error": "In our tests on 61 crystals, our DFT code and VASP agreed within 0.05 eV on a centre and 1 point on a share nine times in ten, but another choice of orbitals often changes a share by 10 to 60% of itself, and typically moves a centre by 0.1 eV, or by 0.3 for an early metal's d and 0.7 for a metal's p."}, "notes": ["Our DFT code projects the states on free atoms' orbitals, made orthogonal by Löwdin's method, and our own script averages over energy, so counts and shares are approximate.", "A shell's centre is the mean energy of the middle 80% of its filled states, over all its element's atoms, and its marks are the means around their 10% and 90% points. Its count includes its share of the bonds, so a formally empty shell has one too.", "Energies are from the Fermi level, and states are counted down to −12 eV. A shell may have gaps between its marks, so its centre is a mean and needn't be a level. Weight in a distant band can pull a mark far out, and the centre too.", "Densities of states are of both spins, and are converged to about 5%, except beside narrow peaks and in dips. Those at the Fermi level are averaged over about 0.1 eV, so beside a steep edge they take in its tail.", "The rest of the states lies in shells that aren't named, such as most elements' outer s, or in no orbital, as between the atoms. Most metals' empty p shells aren't projected on, so their neighbours' counts and shares take in part of that weight.", "These states are calculated without spin–orbit coupling, which would split Ir 5d and Pt 5d.", "The remaining notes are on the crystal's structure and ground state.", "r²SCAN puts the magnetic metals Cr, Fe and Co too low in energy beside many of their compounds, so one that has been made can seem unstable, most of all where that element is among its competing phases.", "The magnetic orders were compared without spin–orbit coupling, which is strong on Ir, and can change which is lowest.", "r²SCAN can give a metal moments that are too large, or that the real one lacks, and can choose the wrong order."], "values": {"filled_shells": {"Co 3d": {"electrons_per_atom": 7.7, "centre_eV": -2.93, "lower_mark_eV": -5.1, "upper_mark_eV": -0.9}, "Ir 5d": {"electrons_per_atom": 8.2, "centre_eV": -3.45, "lower_mark_eV": -5.9, "upper_mark_eV": -0.9}, "Pt 5d": {"electrons_per_atom": 9.1, "centre_eV": -4.27, "lower_mark_eV": -6.2, "upper_mark_eV": -1.4}}, "states_at_the_fermi_level_per_eV_per_atom": 0.75, "mean_states_per_eV_per_atom_in_ranges_from_the_fermi_level": {"−1.5 to 0 eV": 1.03, "−0.3 to 0 eV": 0.72, "0 to 0.3 eV": 0.76, "0 to 1.5 eV": 1.15}, "shares_at_the_fermi_level_percent": {"Co 3d": 77, "Ir 5d": 5, "Pt 5d": 4, "the rest": 14}, "states_at_the_fermi_level_per_eV_per_atom_of_its_element": {"Co 3d": 0.66, "Ir 5d": 0.62, "Pt 5d": 0.42}}, "structure": {"cell": {"a": 5.072, "c": 7.14}, "sites": [["Co", "1a", 0, 0, 0], ["Co", "1c", 0.5, 0.5, 0], ["Co", "2e", 0, 0.5, 0.5], ["Co", "2f", 0, 0.5, 0], ["Co", "8r", 0.2492, 0.2492, 0.2393], ["Ir", "1b", 0, 0, 0.5], ["Pt", "1d", 0.5, 0.5, 0.5]], "relaxed_in": "r²SCAN", "starting_structure": "a calculated one from the Alexandria database"}, "ground_state": {"method": "r²SCAN", "program": "our DFT code", "energy_above_hull_meV_per_atom": 25, "magnetic_order": "ferromagnetic"}, "notes_on_the_results": {"notes": ["Within 1.5 eV of the Fermi level the density of states, per eV and atom and averaged over about 0.1 eV, is highest (1.58) at −1.15 eV. Within 1.5 eV of the Fermi level it is lowest (0.70) at −0.25 eV."]}, "run_times": {"this_property": ["Our DFT code, r²SCAN single point with density of states (16 atoms, 245 k-points, 1,521-point k-mesh for the density of states, spin-polarised): 68 s on 16 vCPUs (Intel Xeon)."]}}